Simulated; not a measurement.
{"formula": "Sr3Al4Sn2", "space_group": "P-62m", "property": "optical response and colour of a metal", "method": {"name": "r²SCAN", "program": "dft", "known_error": "In our tests on 21 metals, its reflectance near 633 nm missed the measured one by 4 percentage points in the median, but by 19 to 28 in copper, TiN and AuAl₂, and in an earlier test by 38 in VN."}, "notes": ["The spectrum is that of independent particles, without local fields or spin–orbit coupling. The free electrons' damping isn't calculated, but taken as 0.1 eV. The transitions between bands are smeared by 0.1 eV, and their lifetimes, which would smooth peaks and dips, are left out.", "A reflectance is a flat surface's at normal incidence, and the colour is that of its mirror reflection in daylight. They and ε are means over polarisations. The film is free-standing and has that mean ε, and the sunlight is AM1.5G. The sphere is far smaller than the wavelength, and a value for a range is a mean over photon energy.", "The lowest plasmon is taken as the first energy at which ε₁ rises through zero with an ε₂ under 2, or under 5 if that zero is sharp. The strongest peak of energy loss can lie far higher. Over 8 eV ε₁ often grazes zero, so the plasmon can be many eV wide, and another zero could have counted. Its energy hasn't been tested against measurement."], "values": {"unscreened_plasma_energy_of_free_electrons_eV": 3.53, "least_unscreened_plasma_energy_over_polarisations_eV": 3.08, "polarisation_of_plasmon_and_onset": "along c", "lowest_plasmon_eV": 12.56, "interband_onset_eV": null, "reflectance_percent": {"450 nm": 58, "550 nm": 62, "633 nm": 64, "650 nm": 63}, "permittivity_at_633_nm": {"ε1": -2.0, "ε2": 29}, "interband_ε2": {"0.5 eV": 32, "0.75 eV": 28, "1 eV": 43, "1.25 eV": 37, "1.5 eV": 24, "2 eV": 28, "3 eV": 13, "5 eV": 3.3}, "plasmonic_quality_−ε1/ε2_at_633_nm": 0.07, "colour_CIELAB": {"L*": 83, "a*": 1, "b*": 4, "C*": 4}, "sunlight_absorbed_by_an_opaque_piece_percent": 38, "daylight_through_a_10_nm_film_percent": 19, "width_of_hyperbolic_range_eV": 0.0, "absorption_of_a_small_sphere_in_water_um2_per_um3": {"400 to 700 nm": 17, "700 to 1350 nm": 4.5}, "mean_interband_ε2_from_800_to_2500_nm": 33}, "structure": {"cell": {"a": 7.551, "c": 4.846}, "sites": [["Sr", "3f", 0.4185, 0, 0], ["Al", "1a", 0, 0, 0], ["Al", "3g", 0.7788, 0, 0.5], ["Sn", "2d", "1/3", "2/3", 0.5]], "relaxed_in": "r²SCAN", "starting_structure": "a calculated one from the Alexandria database"}, "ground_state": {"method": "r²SCAN", "program": "dft", "energy_above_hull_meV_per_atom": 104, "magnetic_order": "none"}, "notes_on_the_results": {"notes": ["The free electrons' plasma energy is 3.53 eV (3.1 across c and 4.3 along c). The plasmon is given for light polarised along c, where the crystal conducts best. That polarisation's ε₁ first rises through zero at 3.19 eV, but with an ε₂ of 5.7 that is too damped to count as a plasmon. The lowest zero that is sharp, or has little loss, is the plasmon at 12.56 eV.", "Up to 8 eV, the mean ε₂ of the transitions between bands has a local peak of 46 at 1.1 eV. For light polarised along c, the ε₂ of the transitions between bands is already over 1 at 0.3 eV, the lowest energy that is looked at, so no onset is given. A clear window, in which it stays under 1 just above the plasmon, is looked for only where the plasmon lies under 5 eV.", "At 633 nm, by axis, ε is 2.4 + 37i across c and −11 + 13i along c. Depending on the polarisation, it reflects 62% across c and 67% along c, a contrast of 5 points.", "The absorption of a small sphere of it in water has no strong, clear peak between 0.5 and 5 eV, but rises to 166 μm² per μm³ by 5 eV. The sphere's plasmon needs ε₁ near −3.5 and a small ε₂.", "From 3.19 eV to 3.90 eV, ε₁ is negative for one polarisation and positive for another, and that is the widest of several such stretches. But to count as hyperbolic it has to be larger in size than ε₂ in both, and no such range is 0.05 eV wide. Within that stretch it comes nearest at 3.60 eV, where ε is −8.8 + 9.1i across c and 2.6 + 8.2i along c."]}, "run_times": {"this_property": ["r²SCAN single point with independent-particle optics (9 atoms, 324 k-points, 117 bands, k·p interpolation between the k-points): 2.1 min on 4 vCPUs (Intel Xeon)."]}}